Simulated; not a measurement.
{"formula": "Fr2MoOF5", "space_group": "I4mm", "property": "electric field gradients and quadrupole couplings", "method": {"name": "r²SCAN+U (U = 2.7 eV on Mo)", "program": "dft", "known_error": "In our tests on 74 crystals, none a known magnet or with a U, 83 quadrupole couplings lay typically 10% from the measured ones, but small ones can be far off, and in four salts with nearly degenerate d orbitals Fe's Mössbauer splittings were mostly 1.6 to 3 times too large."}, "notes": ["The gradients are for atoms at rest. Vzz is the tensor's principal value of largest size. A coupling is the size of eQVzz/h, for the isotope's tabulated quadrupole moment Q (Stone, IAEA, INDC(NDS)-0833, 2021). A site's number counts its element's sites in the structure's order.", "We haven't compared a gradient at Fr with measurement, so the known error doesn't cover it.", "The gradients are those of the magnetic state, whose order, uneven filling of the orbitals or slight distortion can give a site a gradient or an asymmetry that the structure's symmetry forbids. Where it makes a site's atoms differ, the largest is given. An NQR line leaves out the hyperfine field of that order, which would split it.", "The values leave out spin–orbit coupling.", "The remaining notes are on the crystal's structure and ground state.", "Nearly all the compounds of Fr from which the hull is built are copies of like elements' compounds, so a missing competing phase is likelier than usual.", "The gap in r²SCAN+U may be too narrow, but a U on Mo or W can also open a gap in a crystal that is really a metal.", "r²SCAN+U can choose the wrong magnetic order, or give one to a crystal that really has none.", "A U can give moments to a compound with one d electron that really has none, as it does the metal SrVO₃, and VO₂, whose ions really pair."], "caution": "The crystal's structure or ground state is in some doubt; see the notes after the results.", "values": {"sites": {"Fr": {"Vzz_1e21_V_per_m2": -3.23, "asymmetry": 0.6}, "Mo": {"Vzz_1e21_V_per_m2": -2.65, "asymmetry": 0.0, "isotope": "95Mo", "quadrupole_coupling_size_MHz": 1.41, "highest_NQR_line_MHz": 0.423}, "O": {"Vzz_1e21_V_per_m2": -5.46, "asymmetry": 0.0, "Vzz_axis": "along c (towards a neighbouring Mo)", "isotope": "17O", "quadrupole_coupling_size_MHz": 3.38, "highest_NQR_line_MHz": 1.01}, "F1": {"Vzz_1e21_V_per_m2": 2.93, "asymmetry": 0.0}, "F2": {"Vzz_1e21_V_per_m2": 7.96, "asymmetry": 0.24}}}, "structure": {"cell": {"a": 6.626, "c": 9.248}, "sites": [["Fr", "4b", 0, 0.5, 0], ["Mo", "2a", 0, 0, 0.2385], ["O", "2a", 0, 0, 0.0542], ["F", "2a", 0, 0, 0.4561], ["F", "8c", 0.209, 0.209, 0.2607]], "relaxed_in": "r²SCAN+U (U = 2.7 eV on Mo)", "starting_structure": "a guess, made by putting other elements into another crystal's structure, with its cell estimated from like compounds, by learned potentials and a fit to DFT's volumes"}, "ground_state": {"method": "r²SCAN+U", "program": "dft", "energy_above_hull_meV_per_atom": 0, "magnetic_order": "ferromagnetic", "kind_of_order_is_decided_in_this_method": false}, "notes_on_the_results": {"notes": ["By Löwdin's projections, O's p orbital along the axis of Vzz holds 1.63 electrons, and the two across it 1.54 each on average. These counts move charge from anions to cations, so they compare only between sites with like neighbours, and to about 0.03 electron. In our tests an imbalance of under 0.2 electron followed the gradient poorly.", "The remaining notes are on the crystal's structure and ground state.", "The magnetic order is undecided, since the lowest states are too close to rank with confidence.", "The gap depends on the order: in r²SCAN+U and on the same k-points, another state, with opposed spins and no net moment, has a gap that is 0.07 eV wider.", "The electrons with a U may settle in several states, and this is the lowest that a search found in this cell."]}, "run_times": {"this_property": ["r²SCAN+U single point with electric field gradients (9 atoms, 192 k-points, spin-polarised): 75 s on 4 vCPUs (Intel Xeon).", "r²SCAN+U single point (9 atoms, 192 k-points, spin-polarised): 70 s on 4 vCPUs (Intel Xeon).", "Together these used 9.7 vCPU-minutes."]}}